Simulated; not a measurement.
{"formula": "Co2In2Ga", "space_group": "Immm", "property": "magnetic ordering temperature, exchange couplings and magnons", "method": {"name": "r²SCAN linear response, with a classical Monte Carlo", "program": "The DFT code and UppASD 6.0.2"}, "notes": ["The spins are turned slightly, with all the electrons free to relax, and the energy is mapped on E = −Σ J e·e over pairs of unit vectors, so a positive J favours parallel spins.", "The Curie–Weiss temperature is much rougher than an ordering temperature, and can have the wrong sign where couplings compete.", "A coupling's neighbours are the number of such pairs that an atom of its first site has, on average.", "The remaining notes are on the crystal's structure and ground state.", "r²SCAN puts the magnetic metals Cr, Fe and Co too low in energy beside many of their compounds, so one that has been made can seem unstable, most of all where that element is among its competing phases.", "r²SCAN can give a metal moments that are too large, or that the real one lacks, and can choose the wrong order."], "caution": "Some of these results are doubtful; see the notes after them.", "structure": {"cell": {"a": 3.977, "b": 5.003, "c": 8.108}, "sites": [["Co", "4g", 0, 0.2627, 0], ["In", "4i", 0, 0, 0.3025], ["Ga", "2b", 0, 0.5, 0.5]], "relaxed_in": "r²SCAN", "starting_structure": "a calculated one from the Alexandria database"}, "values": {"curie_temperature_K": 224, "mean_field_temperature_K": 742, "curie_weiss_temperature_K": 742, "model_keeps_the_order": true, "magnon_bandwidth_meV": 821, "mean_spins_with_what_they_induce_μB": {"Co": 1.12}, "chief_couplings": [{"pair": "Co–Co", "distance_Å": 2.37, "neighbours": 1, "J_meV": 137.3}, {"pair": "Co–Co", "distance_Å": 2.63, "neighbours": 1, "J_meV": 30.6}, {"pair": "Co–Co", "distance_Å": 3.98, "neighbours": 2, "J_meV": -14.7}, {"pair": "Co–Co", "distance_Å": 4.52, "neighbours": 4, "J_meV": -6.6}, {"pair": "Co–Co", "distance_Å": 4.77, "neighbours": 2, "J_meV": 13.3}, {"pair": "Co–Co", "distance_Å": 5.16, "neighbours": 8, "J_meV": 4.9}]}, "ground_state": {"method": "r²SCAN", "program": "dft", "energy_above_hull_meV_per_atom": 69, "magnetic_order": "ferromagnetic"}, "notes_on_the_results": {"notes": ["In this calculation it is a metal.", "All of one atom's couplings add up to: Co +192 meV. The model fades them out between 12 and 24 Å, and each sum is of the faded ones, though the chief couplings are given whole.", "In the model this order is stable against every small turn, so no spiral, canting or other order lies lower.", "Moments this small change their size as they turn, which the model leaves out, so the temperatures may be wrong by a factor of two or more. Couplings that oppose this order cancel 35% of those that favour it. The Monte Carlo's figure is sensitive to errors in that share.", "The magnons are from linear spin-wave theory without anisotropy, and the stiffness D of ħω = Dq² is 250 meV Å², the geometric mean of three principal values that run from 70 to 800. That is an exchange stiffness A of 2.8 pJ/m. But the long waves depend too much on distant couplings for that to be given as a value. The higher magnons would be broadened by the electrons' spin flips. The model holds these small moments at a fixed size, so its magnons may be far off.", "The response is on a k-mesh of 1,080 points, with a smearing of 0.1 eV.", "A metal's distant couplings converge slowly. In our test on 142 metals of up to 16 atoms, by the force theorem, a k-mesh 1.5 times as fine, with the couplings faded out by 36 Å, changed the mean-field temperature by a median 1%. It changed those stiffnesses and magnon speeds that we would give as values by a median 3%, and one in ten by over 14%, and it reversed the order's stability against small turns in 9 of the metals."]}, "run_times": {"this_property": ["r²SCAN single point (5 atoms, 240 k-points, spin-polarised, light settings): 8 s on 4 vCPUs (AMD EPYC).", "r²SCAN single point with exchange couplings (5 atoms, 1,080 k-points, spin-polarised): 6.9 min on 8 vCPUs (Intel Xeon).", "UppASD, classical Heisenberg Monte Carlo temperature scan with the model's ground state and spin waves (2 spins and 1,454 couplings per cell, supercells of some thousands of spins): 4.7 min on 4 vCPUs (AMD EPYC).", "Together these used 75 vCPU-minutes."]}}